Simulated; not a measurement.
{"property": "XPS core-level shifts at a defect", "host": "α-Al₂O₃", "formula": "Al2O3", "space_group": "R-3c", "defect": "Sc on a site of Al", "symbol": "Sc_Al(0)", "charge": 0, "series": ["Core-level shifts of the host's atoms around a guest on a site of Al in α-Al₂O₃"], "method": "Every value is calculated by DFT, and not measured, in the plane-wave PAW program VASP 6.6.1. The cell has 190 sites, on a lattice from r²SCAN in our DFT code, with one mean-value k-point, a cutoff of 410 eV and the PAW files Al_GW, O and Sc_sv. The start is the lowest state of this charge in an earlier search of many sites, shapes and spins, in r²SCAN and HSE06. Its relaxation is in the meta-GGA r²SCAN, as a closed shell. That state's bonds, charges and core levels are used to choose at most three atoms, within 5.5 Å of the defect. On that structure, r²SCAN, the screened hybrid HSE06 and the GGA PBEsol give each one's binding energy as the difference of two total energies (ΔSCF), without and with a whole core hole. Its electron leaves the cell, the valence electrons relax, and the atoms and the other core electrons are held. The hole has no spin, and there is no spin–orbit coupling. Such an energy holds a constant of the PAW file, so only its shift is given, from a reference in the same supercell. Our own code aligns each cell with the perfect one by its far atoms' core levels, and takes out the potential of a charged defect's images, as Kumagai and Oba's point charges (Phys. Rev. B 89, 195205) in the crystal's calculated static permittivity. Bader charges are from critic2, with the smooth valence density summed in the whole density's basins, so they can differ from all-electron ones. The warm-ups start from neutral atoms' density, which in a charged cell draws a harmless warning from VASP's mixer (BRMIX).", "definitions": "A positive shift is to a higher binding energy. It's that between two peaks of one sample, with one Fermi level, in the limit of few defects. A defect that moves the Fermi level also moves all the peaks together, which isn't counted. A charged defect's own potential is counted, with no screening by free carriers or by a nearby defect of the other sign. The initial-state part is from the Kohn–Sham core level in the ground state, and the screening part is the rest, which is negative where the electrons screen the hole better than at the reference. The final state is the one that an SCF with a closed shell reached, and there are no satellites, widths or intensities. Few atoms lie beside a dilute defect, so a shift doesn't show that its peak could be seen. A small v is a vacancy.", "lab_check": "This method missed its lab check, whose mark was a mean miss of 25%. On 36 shifts of a host's atom with one or two known bonds changed, r²SCAN's mean miss was 0.63 eV, or 56% of the measured shifts' mean size (59% in HSE06 and 52% in PBEsol). Of the 34 that were measured at 0.3 eV or more, it gave 33 the right sign and 1 almost no shift, but it gave the smaller shift of Si–H in silicon the wrong sign. All are lines of O, C, Si, Ge or As, so no metal's line was checked, and none was measured at a lone defect in a bulk crystal. They are of the same bond at a surface, at an interface or in a film, where its strain, screening and charge differ. Our shift was too large in 13 of the 14 where our defect was charged (mostly O–H), and too small in 15 of the 22 where it was neutral. On 6 shifts between two forms of a guest, mostly in heavily doped or implanted samples, r²SCAN's mean miss was 2.55 eV (89%), with every sign right. Most of that miss is from two shifts in SiO₂ between forms of opposite charge, which it made about 2.5 times too large.", "known_error": "In our tests in r²SCAN, a cell about twice as large moved 35 shifts at 16 charged defects by a mean 0.02 eV (1.5% of their mean size) and at most 0.08, and 12 shifts at 6 neutral ones by a mean 0.04 eV (6%) and at most 0.15, at a deep defect in silicon. A cutoff of 600 eV with harder PAW files for the light elements moved 20 shifts by a mean 0.01 eV (0.7%). Like atoms' core levels in the perfect cells differ by up to 0.04 eV, and mostly by under 0.01, so a shift of under 0.1 eV means little. Searching 47 defects again, with three times the random moves, found a state that was over 0.1 eV lower at 5 of their 154 stable charges (3%), all in oxides.", "notes": ["Sc's own line isn't given, as this defect is the reference for Sc's other forms in this crystal.", "In our tests on a few gas molecules, the frozen core of this PAW file for Al put two Al 2p shifts a mean 0.15 eV (12%) off all-electron ΔSCF's in PySCF."], "lines": [{"line": "O 1s", "atom": "O7", "which": "the O whose bonds the defect changes most, or one of several such, which is on or near a site of its own, 2.1 Å from the nearest part of the defect", "neighbours_in_r²SCAN": "3 Al at 1.84 to 1.98 Å and 1 Sc at 2.13 Å", "Bader_charge_in_r²SCAN_e": -1.61, "against": "the line of O in the perfect crystal", "shift_eV": {"r²SCAN": -0.26, "HSE06": -0.23, "PBEsol": -0.25}, "agreement_between_methods": "The three methods agree on the sign. They span 0.03 eV, or 12% of their mean size.", "parts_in_r²SCAN_eV": {"initial_state": -0.1, "screening": -0.16}, "alignment_and_images_included_in_r²SCAN_eV": 0.01, "reference_sites_in_r²SCAN": [{"neighbours": "4 Al at 1.86 to 1.97 Å", "Bader_charge_e": -1.67}]}, {"line": "Al 2p", "atom": "Al17", "which": "of the Al at and around the defect, the one with the largest initial-state shift, which is on or near a site of its own, 3.7 Å from the nearest part of the defect", "neighbours_in_r²SCAN": "6 O at 1.86 to 1.97 Å", "Bader_charge_in_r²SCAN_e": 2.51, "against": "the line of Al in the perfect crystal", "shift_eV": {"r²SCAN": 0.04, "HSE06": 0.04, "PBEsol": 0.03}, "agreement_between_methods": "The three methods agree that it's within 0.1 eV of zero. They span 0.01 eV.", "parts_in_r²SCAN_eV": {"initial_state": 0.05, "screening": -0.01}, "alignment_and_images_included_in_r²SCAN_eV": 0.01, "reference_sites_in_r²SCAN": [{"neighbours": "6 O at 1.86 to 1.97 Å", "Bader_charge_e": 2.51}]}], "structure_in_r²SCAN": {"shape": "One Sc lies on a 6-fold site of Al, with 6 O at 1.98 to 2.13 Å.", "largest_force_eV_per_Å": 0.02, "nearest_and_most_shifted_atoms": {"columns": "atom, x, y and z (Å from the defect's middle), Bader charge (e), and initial-state shift (eV; Al 2p and O 1s) from its own site in the perfect crystal, or for one of the defect's own atoms from its reference", "rows": ["Sc1 0.000 0.000 0.000 +2.05 –", "O2 1.819 -0.118 0.772 -1.58 -0.05", "O3 -1.013 -1.516 0.772 -1.58 -0.05", "O4 -0.807 1.635 0.772 -1.58 -0.05", "O5 0.727 1.329 -1.495 -1.61 -0.10", "O6 0.787 -1.293 -1.495 -1.61 -0.10", "O7 -1.514 -0.034 -1.495 -1.61 -0.10", "Al8 0.000 0.001 -2.768 +2.51 +0.00", "Al9 2.421 -1.392 -0.606 +2.51 +0.03", "Al10 -0.005 2.792 -0.606 +2.51 +0.03", "Al11 -2.416 -1.400 -0.606 +2.51 +0.03", "O12 1.648 -2.632 0.728 -1.68 +0.05", "O13 1.456 2.744 0.729 -1.68 +0.05", "O14 -3.104 -0.110 0.728 -1.68 +0.05", "Al15 0.003 -2.795 1.598 +2.51 -0.03", "Al16 2.419 1.400 1.598 +2.51 -0.03", "Al17 0.000 0.000 3.742 +2.51 +0.05", "O18 3.879 -1.403 0.724 -1.67 -0.09", "O19 -3.155 -2.657 0.724 -1.67 -0.09", "O20 -0.724 4.061 0.724 -1.67 -0.09", "O21 0.728 -4.019 2.900 -1.67 +0.08", "O22 3.117 2.641 2.900 -1.67 +0.08"]}, "primitive_cell_Å": ["-4.7596 0.0000 0.0000", "2.3798 -4.1219 0.0000", "-2.3798 1.3740 4.3321"], "supercell_matrix": [[-2, -3, -1], [0, 2, -1], [3, 0, -1]], "nearest_image_Å": 12.7}, "run_times": ["r²SCAN relaxation in VASP, with core levels and a triplet's single point (190 atoms): 604 s on 16 vCPUs (Intel Xeon).", "r²SCAN relaxation of the perfect cell in VASP, with core levels and Bader charges (190 atoms): 284 s on 16 vCPUs (AMD EPYC).", "r²SCAN single point in VASP, and its Bader charges in critic2, 2 runs (190 atoms): 203 to 226 s each on 16 vCPUs (AMD EPYC).", "r²SCAN single points without a core hole and with each, in VASP, from a semilocal warm-up, 3 runs (190 atoms): 305 to 698 s each on 16 vCPUs (AMD EPYC).", "HSE06 single point without a core hole, in VASP, from a semilocal warm-up, 2 runs (190 atoms): 979 to 1,036 s each on 16 vCPUs (AMD EPYC).", "HSE06 single point with a core hole, in VASP, from a semilocal warm-up, 4 runs (190 atoms): 1,090 to 1,413 s each on 16 vCPUs (AMD EPYC, Intel Xeon).", "PBEsol single points without a core hole and with each, in VASP, from a semilocal warm-up, 3 runs (190 atoms): 177 to 248 s each on 16 vCPUs (AMD EPYC).", "PBEsol single point without a core hole, in VASP, from a semilocal warm-up (190 atoms): 63 s on 16 vCPUs (Intel Xeon)."]}